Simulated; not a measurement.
{"formula": "Ti3Al", "space_group": "P6_3/mmc", "property": "barrier to an atom's migration", "of": {"atom": "Ti", "mechanism": "interstitial", "path": "the easiest"}, "method": {"name": "r²SCAN in a supercell, on paths from nudged elastic bands in the learned potential PET-MAD", "program": "Our DFT code, with UPET 0.3.1 and ASE 3.30 for the paths"}, "notes": ["The barrier is the least energy, above the lowest form of one isolated interstitial, at which the hops that were found join into an endless path. The energy to make the interstitial, its binding to other defects, and zero-point motion are left out.", "The supercell has 48 atoms and repeats every 9.3 Å, with the crystal's lattice held. The interstitial is neutral, since the crystal is a metal.", "The potential's own values and the hops' lengths come from structures that the learned potential PET-MAD relaxed and DFT didn't. The potential was trained on r²SCAN.", "Fixed settings of the search for hops, unless a run says otherwise: BFGS relaxes the defect's forms to 0.015 eV/Å or for 150 steps, whichever comes first. A band starts with 5 to 9 images between its ends, and has springs of 1 eV/Å² and the improved tangent. FIRE moves it to 0.3 eV/Å or for 25 steps, and then, with its top image climbing and looser limits for the others, to 0.04 eV/Å or for 80 steps. A band that passes a resting place is split there. A top image that hasn't settled is then moved on its own, by BFGS. A hop is given up if its ends relax to other places, if over 0.12 eV/Å is left on its top image, or if an atom jumps over 2.2 Å between images. In a larger cell BFGS relaxes each form and saddle to 0.01 eV/Å or for 110 steps, with a saddle kept from moving along its band. Any band still running 120 minutes into the search is stopped, and so is any relaxation at 180 minutes.", "Fixed settings of DFT's correction of a hop: it takes up to 10 quasi-Newton steps, which start from the potential's force constants and move no atom over 0.2 Å. They end once the next is predicted to change the energy by under 0.02 eV, or 0.06 after the last that is allowed, and that change is added. A saddle whose first forces reach 0.15 eV/Å (rms) is also tested by a step off it, if any step is left."], "caution": "Some of these results are doubtful; see the notes after them.", "values": {"barrier_eV": 1.26, "path_crosses_the_crystal": "in the ab plane", "hops_calculated_in_DFT": [{"between": "form A and form B", "atoms_move_by_Å": [1.67, 1.55], "saddle_above_the_lowest_form_eV": 1.26}, {"between": "form B and form B", "atoms_move_by_Å": [2.72, 1.55], "saddle_above_the_lowest_form_eV": 1.69}], "energy_above_the_lowest_form_eV": {"form A": 0.0, "form B": 0.82}, "neighbours_of_the_atom_that_moves_farthest": {"at_the_limiting_saddle": "3 Ti at 2.14 to 2.40 Å, 2 more Ti at 2.61 to 2.78 Å and 1 Al at 2.82 Å", "nearest_other_atom_there": "Ti at 2.82 Å"}, "by_the_learned_potential_alone": {"barrier_without_size_correction_eV": 0.69, "energies_along_the_limiting_hop_without_size_correction_eV": [0.0, 0.25, 0.61, 0.69, 0.63, 0.42, 0.32], "limiting_hop_bows_by_Å": 0.1}}, "structure": {"cell": {"a": 5.747, "c": 4.631}, "sites": [["Ti", "6h", 0.8298, 0.6596, 0.25], ["Al", "2c", "1/3", "2/3", 0.25]], "relaxed_in": "r²SCAN", "starting_structure": "a calculated one from the Materials Project"}, "ground_state": {"method": "r²SCAN", "program": "our DFT code", "energy_above_hull_meV_per_atom": 0, "magnetic_order": "none"}, "notes_on_the_results": {"notes": ["As the potential relaxes it in this supercell, without DFT, the interstitial can rest in several forms. Form A is at (0.00, 0.00, 0.25), with 3 Ti at 2.16 Å, 6 more Ti at 2.86 Å and 3 Al at 3.21 Å. Form B, which is 0.31 eV higher, is at (0.52, 0.04, 0.20), with 2 Ti at 2.12 Å and 2 Al at 2.36 to 2.63 Å.", "As the potential relaxes it, form B has equivalent places 0.5 Å apart, which the search counts as one. No saddle was sought for the step between them, so if the path needs that step, the barrier may be higher.", "The barrier isn't corrected for the strain between the defect and its periodic copies, which is often worth 0.1 eV. The potential's correction, from a cell of 288 atoms (17.2 Å), wasn't applied, since the potential is too far from r²SCAN here.", "On the potential's interstitial and saddle, r²SCAN found forces of 0.20 eV/Å (rms). Relaxing them in r²SCAN moved atoms by up to 0.08 Å. That took 1 step for the interstitial and 2 steps for the saddle.", "No barrier is given for all three directions, since one candidate hop's saddle wasn't reached or wasn't sought, and the learned potential's rough energy halfway along it leaves open that this hop gives a lower path.", "In the supercell the potential has 0.69 eV for the saddle that limits its own easiest path, and on the same structures, with no atom moved, a second potential, PET-OMat, has 0.64 eV.", "The search follows a limited number of forms and hops, and can miss a lower path. Of 6 candidate hops, 3 were followed to a saddle.", "The remaining notes are on the crystal's structure and ground state.", "Only estimates put some other structures of this formula higher, so one may still be lower. They rest partly on a stored DFT result in VASP's r²SCAN, shifted by a fit to the scale of our DFT code's r²SCAN, and partly on a structure that a learned potential relaxed, and DFT didn't."]}, "run_times": {"this_property": ["The learned potential PET-MAD, relaxations and nudged elastic bands for an interstitial's hops (49 atoms, at least 3 paths, minima and saddles relaxed again with 289 atoms): 2.8 min on 16 vCPUs (AMD EPYC).", "The learned potential PET-MAD, finite-difference Hessian to precondition DFT's steps, 4 runs (49 atoms): 42 to 52 s each on 4 vCPUs (AMD EPYC), summing to 3.1 min.", "Our DFT code, r²SCAN single point, 10 runs (49 atoms, 5×5×5 k-mesh): 41 s to 3.2 min each on 16 vCPUs (AMD EPYC), summing to 22 min.", "Together these used 6.7 vCPU-hours."]}}